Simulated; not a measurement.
{"formula": "Cu5GaP", "space_group": "P4/mmm", "property": "Bader charges", "method": {"name": "r²SCAN, with Bader's analysis of the density", "program": "our DFT code", "known_error": "In our tests on over 100 crystals, our DFT code's and VASP's mean charges of an element differed by 0.01 e in the median, and by about 0.3 e at most, in perchlorates, where our DFT code's match a calculation with all the electrons."}, "notes": ["Sites are numbered by element in the order of the structure's list, and are given only where an element's atoms differ by 0.05 e or more.", "A Bader charge is not an oxidation state: in a salt it's usually smaller, and in an alloy it also counts how the atoms share the space.", "Our own script averages the atoms' charges, and gives any maximum of the density on a bond between two like atoms of a non-metal or metalloid to those atoms.", "Electrons between the atoms, as in an electride, count as an atom's unless the density has a maximum there."], "structure": {"cell": {"a": 3.821, "c": 6.102}, "sites": [["Cu", "1a", 0, 0, 0], ["Cu", "4i", 0, 0.5, 0.2809], ["Ga", "1c", 0.5, 0.5, 0], ["P", "1b", 0, 0, 0.5]], "relaxed_in": "r²SCAN", "starting_structure": "a calculated one from the Alexandria database"}, "values": {"mean_charges_e": {"Cu": 0.1, "Ga": 0.15, "P": -0.64}, "charges_of_unlike_sites_e": {"Cu1": 0.03, "Cu2": 0.11}, "mean_basin_volumes_Å3": {"Cu": 12.0, "Ga": 13.7, "P": 15.3}}, "ground_state": {"method": "r²SCAN", "program": "our DFT code", "energy_above_hull_meV_per_atom": 72, "magnetic_order": "none"}, "run_times": {"this_property": ["Our DFT code, r²SCAN single point with Bader charges (7 atoms, 968 k-points): 18 s on 4 vCPUs (AMD EPYC)."]}}